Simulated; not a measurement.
{"material": "amorphous SiO₂/largely crystalline HfO₂ with an oxide layer of 75% V and 25% Ta", "family": "dipole layers between amorphous silica and largely crystalline hafnia", "design": {"dopant": "Ta", "codopant": "V", "share": 75}, "added_cations_1e14_per_cm2": {"Ta": 1.81, "V": 5.44}, "method": "Learned potentials made this structure. NEP89 quenched the two films, and PET-MAD relaxed them, and then, with every mass set to 25 u, melted the middle of the stack at 5000 K, held it at 3200 K for 4.5 ps, cooled it to 1400 K in 9 ps and then to 100 K, and relaxed it. r²SCAN at 500 eV (PAW, Γ point, dipole correction) then relaxed it for up to 12 steps, towards 0.12 eV/Å. Atoms tagged 0 stayed where the potentials put them, and those tagged 2 moved as one body. The undoped stacks' and crystalline oxides' values were calculated beforehand in the DFT code, with the same PAW files. A threshold shift is the vacuum step of a blank, which is the same stack with a layer of HfO₂, less this stack's.", "check_against_measurements": "This method missed its check: for six elements, differences between mean shifts were 0.32 V off, where 0.25 was allowed and predicting no change gives 0.44. That supports a large change's direction, and not its size. The other quantities are unchecked. No measured shift was compared for V.", "limits": "There is no silicon channel, gate metal or fixed charge, and the layer was put at the interface by hand. The potentials have no explicit long-range electrostatics. PET-MAD's energies favour large dipoles more than r²SCAN's do, so it probably exaggerates differences between layers. The slab's free faces can set its gap. The melt's height is fixed by an assumed volume for each oxide, which the added thickness mostly repeats.", "note": "This is one small glass. Its step scatters from glass to glass by 0.6 to 1.2 V, depending on the layer, so only the mean of many is a prediction. A state's shares are as the DFT code divides it among the atoms, and another division would give other shares.", "zero_of_the_shifts": "The blank only adds HfO₂ to HfO₂, which should shift nothing, yet its vacuum step lies 0.26 ± 0.05 V from that of the stack with no layer, for an unknown cause. So the zero of these shifts is unsure by about that much, and those from the blank were mostly more negative than the measured ones.", "threshold_shift_of_all_cells_V": {"mean": -0.383, "standard_error": 0.068, "cells": 124, "mean_from_the_stack_with_no_layer": -0.123}, "r2SCAN": {"vacuum_step_hafnia_less_silica_eV": -1.204, "slab_gap_eV": 2.309, "highest_filled_state_shares": {"Si": 0.0, "O": 0.95, "Hf": 0.04, "V": 0.0, "Ta": 0.0}, "lowest_empty_state_shares": {"Si": 0.0, "O": 0.26, "Hf": 0.01, "V": 0.73, "Ta": 0.0}, "threshold_shift_V": -0.397, "largest_force_left_eV_per_angstrom": 0.096, "dopants": {"Ta": {"effective_coordination_number": 4.44, "oxygen_bond_angstrom": 1.912, "share_of_its_oxygens_on_Si": 0.22, "share_of_its_oxygens_on_Hf": 0.44}, "V": {"effective_coordination_number": 3.48, "oxygen_bond_angstrom": 1.693, "share_of_its_oxygens_on_Si": 0.1, "share_of_its_oxygens_on_Hf": 0.5}}, "Si_O_Si_bridges": 46, "oxygens_on_one_Si": 4, "O_O_bonds": 0}, "structure_from_the_learned_potentials": {"cell_angstrom": [10.5, 10.5, 30.0], "elements": "Si Si Si Si O Si O O O O O O O O Si O Si O O O O Si Si O Si O Si Si O Si O Si O O Si O O Si Si O Si O O O Si O Si O O O O O O O O Si O O O Si O O O O O O Si O O O Si O O O O Hf Hf Hf O O Hf O Hf O Hf O O Hf O O Hf Hf O O Hf Hf O O Hf Hf O O O O Hf O O Hf O Hf O O Hf O O O O O O O Hf O O O O Hf Hf O O O O O Hf Hf O O O O O O O O Hf Hf V V V O O O O O O O O O Ta O O O V V O O O O O V Ta O O O", "tags": "1011010101001010100110011001000000101001000111001101111100101101010111101222222221111221111221211111112211122121212122121112112122111222121222221111111111111111111111111111", "positions_angstrom": [[5.61, 1.178, 10.993], [0.029, 0.477, 6.294], [3.126, 2.198, 11.819], [1.292, 1.122, 9.851], [0.359, 4.674, 5.655], [9.59, 2.726, 11.035], [9.82, 3.483, 7.677], [6.892, 0.534, 11.729], [0.684, 6.24, 7.865], [9.695, 5.146, 19.174], [0.181, 1.954, 5.643], [3.672, 9.9, 7.946], [9.872, 7.707, 9.971], [10.15, 7.222, 5.666], [4.727, 3.691, 9.641], [7.643, 7.976, 5.744], [10.254, 6.287, 9.207], [6.54, 6.491, 7.542], [8.519, 3.264, 5.374], [5.117, 0.037, 9.972], [0.889, 8.39, 11.911], [5.299, 6.483, 8.554], [2.772, 0.63, 7.345], [3.535, 5.744, 14.574], [8.362, 0.032, 11.345], [7.267, 3.893, 7.596], [9.726, 9.904, 8.815], [2.388, 6.503, 13.73], [4.418, 3.445, 8.046], [9.18, 8.419, 6.171], [9.658, 9.838, 5.495], [4.358, 3.107, 6.475], [4.987, 6.878, 5.463], [2.139, 1.494, 8.573], [0.151, 5.313, 11.966], [1.559, 10.446, 6.503], [2.342, 10.061, 13.085], [0.732, 6.16, 6.235], [6.57, 6.749, 5.954], [5.129, 7.974, 9.207], [3.713, 6.039, 6.126], [9.44, 8.628, 7.79], [3.912, 6.239, 7.73], [5.808, 2.555, 10.128], [4.228, 9.321, 9.406], [3.147, 7.552, 12.76], [8.556, 4.02, 8.551], [9.779, 0.637, 7.739], [4.577, 1.564, 12.192], [9.613, 6.54, 12.312], [2.232, 6.563, 5.733], [0.377, 2.4, 10.136], [5.317, 5.24, 9.653], [8.853, 9.143, 12.042], [8.467, 3.227, 9.969], [9.888, 7.974, 11.593], [7.074, 5.351, 5.303], [8.817, 5.601, 8.874], [9.93, 3.872, 12.125], [9.993, 3.36, 6.066], [0.547, 5.471, 10.383], [2.387, 1.019, 10.993], [3.708, 4.437, 5.778], [0.566, 10.164, 9.703], [3.584, 1.677, 6.386], [1.458, 5.45, 12.909], [7.146, 3.866, 5.972], [3.481, 3.449, 10.752], [3.121, 8.98, 10.564], [8.45, 10.227, 9.755], [2.432, 8.825, 12.03], [5.812, 2.971, 5.742], [8.979, 2.473, 18.515], [0.801, 6.647, 24.644], [7.805, 6.647, 24.637], [4.304, 0.028, 23.166], [6.053, 2.693, 24.267], [7.804, 0.03, 23.168], [6.054, 4.163, 22.874], [9.556, 6.692, 22.681], [9.553, 2.692, 24.273], [1.087, 0.211, 20.961], [4.319, 9.466, 19.517], [0.608, 0.86, 17.7], [1.041, 9.678, 19.067], [6.055, 6.691, 22.681], [9.554, 4.163, 22.883], [2.381, 1.964, 17.273], [7.861, 4.96, 17.075], [4.23, 5.595, 20.959], [7.751, 9.496, 19.267], [7.804, 5.278, 23.164], [7.8, 3.84, 24.694], [8.594, 7.655, 18.337], [0.804, 5.28, 23.169], [7.768, 4.236, 19.315], [4.36, 2.894, 20.904], [0.558, 8.014, 20.19], [9.618, 1.607, 20.53], [4.39, 4.346, 19.35], [0.808, 5.717, 21.163], [2.938, 3.327, 15.741], [2.55, 1.444, 22.684], [2.553, 9.416, 22.883], [2.552, 1.792, 20.581], [6.071, 3.094, 18.984], [9.284, 1.312, 11.793], [0.802, 0.03, 23.169], [6.056, 1.44, 22.684], [6.081, 6.986, 20.595], [2.55, 6.694, 22.686], [7.899, 2.808, 20.783], [4.304, 5.279, 23.165], [10.34, 1.614, 15.245], [4.305, 6.645, 24.639], [6.045, 0.404, 18.862], [9.553, 9.415, 22.878], [4.304, 3.838, 24.692], [4.368, 0.33, 21.009], [6.054, 9.412, 22.877], [6.066, 1.745, 20.583], [7.587, 0.252, 20.956], [7.829, 5.49, 21.009], [0.803, 1.398, 24.644], [2.702, 8.378, 19.042], [9.576, 6.717, 20.579], [2.554, 2.692, 24.27], [4.578, 1.784, 17.03], [7.802, 9.089, 24.694], [0.8, 9.09, 24.695], [4.286, 8.072, 20.953], [0.21, 9.633, 14.614], [2.44, 6.902, 20.547], [2.552, 7.942, 24.271], [4.304, 9.087, 24.693], [0.804, 3.84, 24.697], [5.682, 4.024, 15.1], [7.804, 1.397, 24.643], [0.878, 3.454, 17.43], [4.303, 1.396, 24.638], [2.554, 4.165, 22.88], [9.553, 1.443, 22.687], [6.054, 7.941, 24.267], [9.553, 7.941, 24.267], [0.276, 8.264, 15.611], [6.044, 1.008, 17.069], [7.301, 3.865, 15.731], [7.449, 2.166, 16.279], [1.49, 7.287, 14.829], [2.367, 5.466, 19.076], [5.966, 8.401, 19.079], [9.216, 7.45, 15.606], [9.605, 10.316, 19.501], [5.803, 10.209, 16.213], [2.463, 0.678, 15.619], [6.14, 5.574, 19.175], [1.369, 0.799, 14.224], [4.306, 4.999, 17.262], [0.748, 2.693, 20.475], [0.646, 8.792, 17.14], [0.806, 4.942, 18.264], [8.134, 6.841, 16.889], [7.911, 8.046, 20.739], [2.777, 0.436, 18.889], [2.994, 2.944, 18.874], [0.59, 6.025, 17.119], [8.32, 10.457, 17.283], [4.074, 4.526, 15.703], [9.426, 1.395, 16.988], [2.139, 2.287, 13.134], [8.295, 4.09, 14.54], [6.716, 7.346, 16.449]]}, "structure_after_r2SCAN": {"cell_angstrom": [10.5, 10.5, 30.0], "elements": "Si Si Si Si O Si O O O O O O O O Si O Si O O O O Si Si O Si O Si Si O Si O Si O O Si O O Si Si O Si O O O Si O Si O O O O O O O O Si O O O Si O O O O O O Si O O O Si O O O O Hf Hf Hf O O Hf O Hf O Hf O O Hf O O Hf Hf O O Hf Hf O O Hf Hf O O O O Hf O O Hf O Hf O O Hf O O O O O O O Hf O O O O Hf Hf O O O O O Hf Hf O O O O O O O O Hf Hf V V V O O O O O O O O O Ta O O O V V O O O O O V Ta O O O", "tags": "1011010101001010100110011001000000101001000111001101111100101101010111101222222221111221111221211111112211122121212122121112112122111222121222221111111111111111111111111111", "positions_angstrom": [[5.726, 1.164, 10.911], [0.029, 0.477, 6.294], [3.244, 2.207, 11.769], [1.287, 1.139, 9.852], [0.359, 4.674, 5.655], [9.643, 2.768, 11.02], [9.82, 3.483, 7.677], [6.966, 0.521, 11.718], [0.684, 6.24, 7.865], [10.587, 5.236, 19.056], [0.181, 1.954, 5.643], [3.672, 9.9, 7.946], [9.953, 7.71, 9.998], [10.15, 7.222, 5.666], [4.797, 3.692, 9.613], [7.643, 7.976, 5.744], [10.272, 6.28, 9.217], [6.54, 6.491, 7.542], [8.519, 3.264, 5.374], [5.249, 0.034, 9.873], [1.046, 8.474, 11.93], [5.299, 6.483, 8.554], [2.772, 0.63, 7.345], [4.021, 5.624, 14.286], [8.453, 0.041, 11.361], [7.267, 3.893, 7.596], [9.726, 9.904, 8.815], [2.79, 6.402, 13.576], [4.418, 3.445, 8.046], [9.18, 8.419, 6.171], [9.658, 9.838, 5.495], [4.358, 3.107, 6.475], [4.987, 6.878, 5.463], [2.139, 1.494, 8.573], [0.327, 5.326, 11.972], [1.559, 10.446, 6.503], [2.76, 9.989, 13.048], [0.732, 6.16, 6.235], [6.57, 6.749, 5.954], [5.169, 7.975, 9.189], [3.713, 6.039, 6.126], [9.44, 8.628, 7.79], [3.912, 6.239, 7.73], [5.895, 2.558, 10.064], [4.305, 9.34, 9.355], [3.377, 7.436, 12.479], [8.556, 4.02, 8.551], [9.779, 0.637, 7.739], [4.668, 1.511, 12.08], [9.83, 6.575, 12.361], [2.232, 6.563, 5.733], [0.374, 2.426, 10.059], [5.363, 5.241, 9.64], [9.01, 9.178, 12.06], [8.484, 3.266, 9.992], [10.053, 8.007, 11.616], [7.074, 5.351, 5.303], [8.817, 5.601, 8.874], [10.08, 3.892, 12.096], [9.993, 3.36, 6.066], [0.624, 5.482, 10.365], [2.329, 1.081, 11.047], [3.708, 4.437, 5.778], [0.565, 10.18, 9.704], [3.584, 1.677, 6.386], [1.677, 5.428, 12.876], [7.146, 3.866, 5.972], [3.566, 3.45, 10.717], [3.172, 9.063, 10.474], [8.467, 10.219, 9.77], [2.625, 8.787, 11.968], [5.812, 2.971, 5.742], [9.842, 2.58, 18.434], [1.706, 6.771, 24.55], [8.709, 6.771, 24.543], [5.209, 0.152, 23.072], [6.958, 2.817, 24.173], [8.708, 0.154, 23.074], [6.958, 4.287, 22.78], [10.46, 6.816, 22.587], [10.457, 2.816, 24.18], [1.947, 0.34, 20.867], [5.196, 9.564, 19.444], [1.485, 0.956, 17.609], [1.919, 9.78, 18.979], [6.96, 6.815, 22.587], [10.459, 4.288, 22.789], [3.289, 2.013, 17.177], [8.624, 4.984, 17.032], [5.125, 5.708, 20.851], [8.616, 9.589, 19.222], [8.709, 5.402, 23.07], [8.704, 3.964, 24.6], [9.381, 7.701, 18.296], [1.709, 5.404, 23.076], [8.652, 4.325, 19.229], [5.253, 3.027, 20.813], [1.426, 8.13, 20.111], [10.52, 1.719, 20.452], [5.272, 4.452, 19.236], [1.704, 5.826, 21.058], [3.907, 3.265, 15.582], [3.455, 1.568, 22.59], [3.457, 9.54, 22.789], [3.449, 1.91, 20.486], [6.952, 3.196, 18.894], [9.333, 1.355, 11.773], [1.706, 0.154, 23.076], [6.96, 1.564, 22.59], [6.968, 7.083, 20.507], [3.454, 6.819, 22.592], [8.792, 2.917, 20.706], [5.208, 5.403, 23.071], [10.948, 1.648, 15.236], [5.21, 6.769, 24.546], [6.906, 0.49, 18.793], [10.457, 9.539, 22.784], [5.209, 3.962, 24.598], [5.252, 0.451, 20.918], [6.959, 9.537, 22.783], [6.952, 1.861, 20.494], [8.488, 0.371, 20.873], [8.72, 5.6, 20.904], [1.708, 1.522, 24.551], [3.577, 8.479, 18.964], [10.466, 6.814, 20.487], [3.458, 2.816, 24.176], [5.434, 1.77, 16.953], [8.707, 9.213, 24.6], [1.705, 9.214, 24.601], [5.168, 8.185, 20.878], [0.756, 9.636, 14.714], [3.328, 7.008, 20.458], [3.457, 8.067, 24.177], [5.209, 9.211, 24.6], [1.708, 3.964, 24.603], [6.508, 4.197, 14.959], [8.708, 1.522, 24.55], [1.834, 3.556, 17.32], [5.207, 1.52, 24.545], [3.458, 4.289, 22.787], [10.458, 1.568, 22.593], [6.959, 8.065, 24.173], [10.457, 8.066, 24.173], [0.958, 8.24, 15.646], [6.91, 0.997, 16.969], [8.088, 3.906, 15.671], [8.255, 2.213, 16.22], [2.118, 7.311, 14.745], [3.268, 5.562, 18.99], [6.847, 8.502, 19.025], [9.934, 7.39, 15.606], [10.474, 10.464, 19.354], [6.636, 10.205, 16.114], [3.136, 0.7, 15.534], [7.015, 5.687, 19.064], [1.923, 0.77, 14.235], [5.05, 5.108, 17.058], [1.646, 2.813, 20.366], [1.406, 8.805, 17.154], [1.714, 5.025, 18.174], [8.828, 6.862, 16.898], [8.806, 8.153, 20.685], [3.648, 0.527, 18.803], [3.906, 3.027, 18.769], [1.504, 6.117, 17.037], [9.051, 10.478, 17.234], [4.847, 4.614, 15.497], [10.228, 1.383, 17.001], [2.446, 2.341, 13.182], [9.153, 4.174, 14.558], [7.428, 7.413, 16.452]]}, "run_times": ["melt and quench of 2 cells with the learned potential PET-MAD, 64 runs (172 atoms): 4,335 to 5,712 s each on 4 vCPUs (AMD EPYC).", "r²SCAN relaxation, 128 runs (172 atoms): 114 to 1,247 s each on 16 vCPUs (AMD EPYC, Intel Xeon).", "HSE06 single point, 4 runs (172 atoms): 740 to 2,369 s each on 16 vCPUs (AMD EPYC, Intel Xeon)."]}